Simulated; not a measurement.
{"material": "amorphous Hf₅₅Ta₄₅ oxide", "nominal_atomic_percent": {"Hf": 17.05, "O": 68.99, "Ta": 13.95}, "how_its_cells_were_made": "The learned potential PET-MAD-S 1.6 cooled 6 melts of about 100 atoms (starting temperature 4400 to 4500 K) at 98 to 99 K/ps, with its pressure corrected to DFT's, to 45% of their starting temperature, and then to 300 K in a few ps. VASP, in r²SCAN+rVV10 without spin, then relaxed each glass's atoms and volume at 0 K. Springs kept the hot anions from pairing. So fast a quench leaves more disorder than a real glass has, and the composition may really crystallise or unmix.", "cell": "Number 2 of 6. One cell's values scatter about the glass's.", "atoms_in_the_cell": {"Hf": 17, "O": 69, "Ta": 14}, "structure": {"method": "A learned potential's quench, last relaxed in r²SCAN+rVV10 by our DFT code.", "cubic_cell_side_angstrom": 10.953, "positions_angstrom": {"Hf": [[10.53, 1.54, 3.11], [9.22, 1.28, 10.56], [7.92, 7.4, 2.52], [2.73, 8.09, 5.26], [10.49, 8.65, 4.48], [0.0, 4.13, 9.05], [1.06, 2.02, 6.56], [9.88, 8.79, 10.52], [8.39, 10.22, 7.77], [0.51, 7.73, 7.45], [7.44, 2.71, 3.78], [6.83, 8.98, 10.48], [8.52, 5.62, 10.5], [1.51, 9.82, 2.17], [10.29, 5.01, 2.79], [4.65, 2.53, 6.18], [1.21, 6.61, 0.28]], "O": [[9.89, 8.94, 8.39], [10.87, 10.35, 3.28], [6.49, 5.1, 10.69], [9.65, 1.07, 1.4], [10.52, 5.78, 7.9], [9.34, 9.88, 5.86], [2.48, 10.27, 10.81], [9.78, 6.95, 3.35], [1.58, 1.0, 2.14], [5.81, 2.02, 4.68], [4.98, 3.03, 10.28], [10.26, 7.12, 5.9], [0.58, 8.52, 0.91], [6.28, 3.94, 2.49], [5.02, 7.76, 6.28], [1.16, 0.44, 7.81], [0.95, 9.03, 5.99], [10.88, 1.63, 5.09], [10.85, 10.62, 10.41], [4.92, 0.73, 7.03], [0.75, 3.28, 2.78], [3.59, 6.56, 4.11], [8.37, 10.35, 10.07], [5.01, 8.02, 9.93], [3.5, 10.09, 2.58], [3.52, 3.69, 3.46], [3.76, 9.78, 5.56], [6.68, 1.42, 2.12], [3.14, 7.38, 0.4], [8.19, 3.7, 5.59], [2.78, 2.18, 5.72], [1.67, 3.34, 8.11], [2.86, 1.74, 9.78], [7.49, 2.42, 10.84], [4.22, 3.62, 7.95], [9.0, 1.2, 8.4], [4.22, 5.3, 9.73], [10.14, 3.37, 7.21], [4.31, 1.76, 1.68], [8.5, 8.68, 1.07], [7.93, 6.31, 6.16], [5.91, 5.7, 7.79], [2.64, 3.58, 0.59], [0.94, 5.67, 1.87], [6.5, 9.71, 8.56], [6.28, 7.42, 1.15], [3.67, 9.56, 8.31], [6.41, 2.77, 7.6], [7.97, 7.47, 9.8], [0.14, 2.11, 9.89], [9.18, 3.31, 2.94], [9.83, 4.12, 10.65], [1.49, 8.36, 3.6], [10.32, 6.75, 10.42], [6.84, 9.66, 6.21], [8.44, 8.93, 3.78], [6.17, 10.22, 3.64], [8.01, 4.27, 8.66], [4.34, 5.47, 1.64], [1.6, 5.07, 9.86], [2.2, 6.96, 6.76], [1.56, 8.01, 9.3], [8.53, 0.99, 3.84], [6.35, 6.39, 3.89], [8.59, 5.71, 1.56], [5.18, 4.63, 5.41], [5.62, 10.19, 0.69], [7.86, 0.97, 6.27], [10.6, 4.81, 4.8]], "Ta": [[3.04, 3.65, 9.52], [9.59, 5.31, 6.23], [8.26, 2.54, 7.19], [7.8, 10.44, 4.72], [3.15, 8.79, 9.9], [2.48, 2.73, 2.18], [5.12, 10.95, 2.27], [4.96, 6.44, 0.17], [4.66, 5.24, 3.5], [5.98, 4.21, 8.89], [6.07, 6.28, 5.97], [6.02, 2.79, 0.97], [1.34, 0.65, 9.63], [5.02, 9.87, 6.95]]}}, "density": {"method": "The volume that VASP's r²SCAN+rVV10 gave after the learned potential's quench.", "known_error": "It was 4% from the measured density (root mean square) in 45 oxide glasses and dense films.", "g_per_cm3": 8.43}, "thermal_conductivity": {"method": "Calculated by the harmonic theory of Allen and Feldman, in r²SCAN+rVV10 without spin, by our plane-wave PAW DFT code. That relaxed the cell's atoms again at its volume, to 0.003 eV/Å, and found its force constants by perturbation theory, at 500 eV and Γ. They were interpolated to 4×4×4 wavevectors, with the long-ranged forces of the Born charges. A mode's diffusivity sums its couplings to the others by the heat flux, and we gave that sum's delta function a Gaussian's standard deviation of 1.1 meV, which is four spacings of the lower half of the modes. The modes have Bose–Einstein statistics, and the structure is frozen at every temperature. Anharmonicity, the long free paths of sound waves, any electrons' heat and a film's interfaces are left out.", "known_error": "It usually reads low, and it failed its check on films. For about 55 bulk oxide glasses at room temperature, it gave a median 0.8 of the measured value, and 0.65 to 1.1 for eight in ten. About a quarter of those were measured as diffusivities, which we multiplied by our own heat capacities. For 19 oxide and nitride films the median was 0.8 too, but that range was 0.5 to 1.6, and it predicted the changes between one laboratory's films no better than assuming none. In–Zn and In–Ga–Zn oxides read 0.45 to 0.75, and no oxide of Hf or Zr could be checked. Other temperatures are nearly unchecked, and the cold values can be much lower still, as Si₃N₄'s was at 100 K.", "cautions": ["Some of these results are doubtful; see the notes after them."], "at_300_k_w_per_m_k": 0.733, "along_x_y_and_z_at_300_k_w_per_m_k": [0.75, 0.721, 0.729], "by_temperature_w_per_m_k": {"100 K": 0.379, "150 K": 0.507, "200 K": 0.605, "250 K": 0.678, "300 K": 0.733, "400 K": 0.805, "500 K": 0.847, "600 K": 0.873}, "notes_on_the_results": {"cautions": ["In this cell, some interpolated modes away from Γ are imaginary, and are left out."]}}, "dielectric_response": {"method": "Perturbation theory in r²SCAN+rVV10 by our DFT code, on a shifted 2×2×2 mesh, with the ions' part from the harmonic modes at Γ. One soft mode can dominate that part in a cell.", "known_error": "These weren't themselves checked against measurements. In 356 oxide cells both constants were a median 2% above those of a method in VASP, whose static constant erred by about 25% against measured oxides. That one was 1.6 to 1.8 times too high for five of nine films with much La or Zr, and only 0.4 to 0.6 of the four highest measured constants, those of Nb₂O₅, SrTa₂O₆, LaLuO₃ and a bismuth borate.", "electronic_dielectric_constant": 4.3, "static_dielectric_constant": 18.8, "mean_born_charges_e": {"Hf": 5.14, "O": -2.47, "Ta": 5.91}}, "run_times": ["r²SCAN+rVV10 relaxation, perturbation theory with a field and Allen–Feldman sums in our DFT code (100 atoms): 760 s on 16 vCPUs (AMD EPYC)."]}